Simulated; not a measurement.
{"formula": "C12H22Cl2MgN10O6", "space_group": "P-1", "property": "Bader charges", "method": {"name": "r²SCAN+rVV10, with Bader's analysis of the density", "program": "our DFT code", "known_error": "In our tests on over 100 crystals, our DFT code's and VASP's mean charges of an element differed by 0.01 e in the median, and by about 0.3 e at most, in perchlorates, where our DFT code's match a calculation with all the electrons."}, "notes": ["Sites are numbered by element in the order of the structure's list, and are given only where an element's atoms differ by 0.05 e or more.", "A Bader charge is not an oxidation state: in a salt it's usually smaller, and in an alloy it also counts how the atoms share the space.", "Our own script averages the atoms' charges, and gives any maximum of the density on a bond between two like atoms of a non-metal or metalloid to those atoms.", "The remaining notes are on the crystal's structure and ground state.", "In a crystal of molecules, the gap in r²SCAN+rVV10 was typically 35 to 45% narrower than by G₀W₀ in our tests."], "caution": "The crystal's structure or ground state is in some doubt; see the notes after the results.", "values": {"mean_charges_e": {"Mg": 1.78, "C": 0.36, "O": -1.31, "N": -0.64, "H": 0.44, "Cl": -0.77}, "charges_of_unlike_sites_e": {"C1": 0.49, "C2": 0.04, "C3": 1.06, "C4": 0.0, "C5": 0.52, "C6": 0.05, "N1": -0.13, "N2": -0.2, "N3": -0.75, "N4": -0.75, "N5": -1.36, "H1": 0.64, "H2": 0.17, "H3": 0.62, "H4": 0.13, "H5": 0.63, "H6": 0.61, "H7": 0.63, "H8": 0.52, "H9": 0.61, "H10": 0.13, "H11": 0.16}, "mean_basin_volumes_Å3": {"Mg": 4.7, "C": 9.5, "O": 19.1, "N": 13.1, "H": 3.5, "Cl": 37.4}}, "structure": {"cell": {"a": 7.041, "b": 8.486, "c": 9.365, "alpha": 92.97, "beta": 90.9, "gamma": 110.11}, "sites": [["Mg", "1a", 0, 0, 0], ["C", "2i", 0.188, 0.47, 0.3179], ["C", "2i", 0.2314, 0.5002, 0.4631], ["C", "2i", 0.3392, 0.0893, 0.5339], ["C", "2i", 0.3869, 0.6442, 0.5131], ["C", "2i", 0.4523, 0.72, 0.2718], ["C", "2i", 0.5, 0.2429, 0.5831], ["O", "2i", 0.0626, 0.1883, 0.8596], ["O", "2i", 0.2126, 0.9208, 0.9004], ["O", "2i", 0.2313, 0.1661, 0.1363], ["N", "2i", 0.108, 0.8498, 0.533], ["N", "2i", 0.1261, 0.8987, 0.4019], ["N", "2i", 0.2411, 0.967, 0.6182], ["N", "2i", 0.2708, 0.049, 0.3984], ["N", "2i", 0.3, 0.5802, 0.228], ["H", "2i", 0.004, 0.1722, 0.7606], ["H", "2i", 0.0691, 0.3609, 0.2707], ["H", "2i", 0.1306, 0.3087, 0.8802], ["H", "2i", 0.1416, 0.4105, 0.5347], ["H", "2i", 0.2288, 0.9362, 0.796], ["H", "2i", 0.2335, 0.8153, 0.9164], ["H", "2i", 0.258, 0.1318, 0.232], ["H", "2i", 0.2737, 0.5581, 0.1176], ["H", "2i", 0.3642, 0.2276, 0.1017], ["H", "2i", 0.4191, 0.6698, 0.6273], ["H", "2i", 0.468, 0.2011, 0.811], ["Cl", "2i", 0.2992, 0.5796, 0.8988]], "relaxed_in": "r²SCAN+rVV10", "starting_structure": "a measured one from the Crystallography Open Database"}, "ground_state": {"method": "r²SCAN+rVV10", "program": "our DFT code", "energy_above_hull_meV_per_atom": 200, "magnetic_order": "none"}, "notes_on_the_results": {"notes": ["The remaining notes are on the crystal's structure and ground state.", "The crystal's relaxation moved far from the starting structure.", "Its volume ends 6% smaller than in the measured structure from which it began. The calculation leaves out thermal and zero-point expansion."]}, "run_times": {"this_property": ["Our DFT code, r²SCAN+rVV10 single point with Bader charges (53 atoms, 80 k-points): 34 s on 16 vCPUs (AMD EPYC)."]}}